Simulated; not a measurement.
{"material": "amorphous SiO₂/largely crystalline HfO₂ with an oxide layer of 75% Zr and 25% Y", "family": "dipole layers between amorphous silica and largely crystalline hafnia", "design": {"dopant": "Y", "codopant": "Zr", "share": 75}, "added_cations_1e14_per_cm2": {"Y": 1.81, "Zr": 5.44}, "method": "Learned potentials made this structure. NEP89 quenched the two films, and PET-MAD relaxed them, and then, with every mass set to 25 u, melted the middle of the stack at 5000 K, held it at 3200 K for 4.5 ps, cooled it to 1400 K in 9 ps and then to 100 K, and relaxed it. r²SCAN at 500 eV (PAW, Γ point, dipole correction) then relaxed it for up to 12 steps, towards 0.12 eV/Å. Atoms tagged 0 stayed where the potentials put them, and those tagged 2 moved as one body. The undoped stacks' and crystalline oxides' values were calculated beforehand in the DFT code, with the same PAW files. A threshold shift is the vacuum step of a blank, which is the same stack with a layer of HfO₂, less this stack's.", "check_against_measurements": "This method missed its check: for six elements, differences between mean shifts were 0.32 V off, where 0.25 was allowed and predicting no change gives 0.44. That supports a large change's direction, and not its size. The other quantities are unchecked. Measured with Y alone, in other stacks: −0.14 V for 0.1 nm of its oxide, and −0.22 V for 0.7 nm (Zheng et al., IEEE Transactions on Electron Devices, 2022). No measured shift was compared for Zr.", "limits": "There is no silicon channel, gate metal or fixed charge, and the layer was put at the interface by hand. The potentials have no explicit long-range electrostatics. PET-MAD's energies favour large dipoles more than r²SCAN's do, so it probably exaggerates differences between layers. The slab's free faces can set its gap. The melt's height is fixed by an assumed volume for each oxide, which the added thickness mostly repeats.", "note": "This is one small glass. Its step scatters from glass to glass by 0.6 to 1.2 V, depending on the layer, so only the mean of many is a prediction. A state's shares are as the DFT code divides it among the atoms, and another division would give other shares.", "zero_of_the_shifts": "The blank only adds HfO₂ to HfO₂, which should shift nothing, yet its vacuum step lies 0.26 ± 0.05 V from that of the stack with no layer, for an unknown cause. So the zero of these shifts is unsure by about that much, and those from the blank were mostly more negative than the measured ones. This layer's mean shift is negative from the blank and positive from the stack with no layer, so the calculation doesn't show which way it moves a threshold.", "threshold_shift_of_all_cells_V": {"mean": -0.12, "standard_error": 0.061, "cells": 127, "mean_from_the_stack_with_no_layer": 0.141}, "r2SCAN": {"vacuum_step_hafnia_less_silica_eV": -0.975, "slab_gap_eV": 4.13, "highest_filled_state_shares": {"O": 0.93, "Si": 0.0, "Hf": 0.06, "Zr": 0.0, "Y": 0.0}, "lowest_empty_state_shares": {"O": 0.39, "Si": 0.0, "Hf": 0.15, "Zr": 0.45, "Y": 0.01}, "threshold_shift_V": -0.041, "largest_force_left_eV_per_angstrom": 0.076, "dopants": {"Y": {"effective_coordination_number": 5.12, "oxygen_bond_angstrom": 2.244, "share_of_its_oxygens_on_Si": 0.4, "share_of_its_oxygens_on_Hf": 0.3}, "Zr": {"effective_coordination_number": 4.66, "oxygen_bond_angstrom": 2.04, "share_of_its_oxygens_on_Si": 0.26, "share_of_its_oxygens_on_Hf": 0.57}}, "Si_O_Si_bridges": 44, "oxygens_on_one_Si": 8, "O_O_bonds": 0}, "structure_from_the_learned_potentials": {"cell_angstrom": [10.5, 10.5, 29.0], "elements": "O Si O O O Si Si Si Si O O Si O O O O Si O O O O O O Si O Si O O O O O Si O O O O Si O O Si O O Si O Si Si O O O Si Si Si Si O Si Si O Si O O O Si Si O O O O O O O O O O Hf O O O Hf Hf Hf O O O Hf O O O O Hf Hf Hf Hf O Hf Hf O O O O O Hf Hf O O O Hf Hf Hf O O O O O O O Hf O O O O O O O Hf O O Hf Hf Hf O O Hf O O O O Hf O O O O O O Hf Zr Zr O O O O O O O O O O O O Zr Zr O O O Y Y Zr Zr", "tags": "10011101111111000001100011010111011110101011100001010001110100000111000122221112212121111111212211222121222122221112111221121212211122112211221211111111111111111111111", "positions_angstrom": [[5.149, 6.449, 9.138], [4.524, 10.298, 5.666], [1.972, 4.996, 6.212], [3.258, 10.465, 9.642], [10.414, 3.866, 10.207], [2.564, 2.482, 12.9], [3.104, 3.962, 6.782], [9.731, 7.593, 14.411], [5.393, 7.705, 10.132], [0.644, 8.042, 10.444], [10.358, 6.193, 14.918], [0.986, 8.461, 11.965], [3.218, 1.447, 11.818], [5.998, 4.056, 12.598], [4.598, 0.019, 7.304], [3.506, 0.895, 5.002], [0.924, 6.164, 6.677], [7.426, 4.479, 6.059], [9.435, 8.549, 8.376], [3.438, 3.83, 12.939], [6.578, 7.609, 11.178], [1.912, 10.171, 6.607], [0.801, 6.593, 8.246], [9.848, 1.529, 6.01], [4.55, 8.508, 13.567], [3.76, 7.572, 12.496], [3.828, 8.836, 5.442], [7.951, 10.354, 12.192], [4.62, 3.964, 6.115], [9.534, 1.668, 11.498], [4.483, 4.377, 10.531], [10.293, 7.42, 9.219], [3.237, 8.404, 7.96], [7.032, 2.021, 11.032], [3.053, 7.056, 16.554], [4.396, 6.101, 12.686], [2.333, 0.542, 10.806], [7.57, 10.186, 7.259], [8.021, 4.427, 11.034], [2.565, 8.672, 6.486], [10.212, 8.218, 12.957], [9.697, 3.078, 6.417], [7.3, 3.343, 11.989], [5.495, 9.051, 9.231], [4.57, 4.6, 12.126], [2.15, 1.126, 5.886], [9.974, 0.565, 7.323], [9.91, 5.659, 6.293], [6.497, 2.114, 6.646], [0.321, 2.537, 11.014], [7.138, 0.727, 6.076], [8.2, 0.88, 10.972], [8.919, 4.444, 6.765], [8.658, 4.427, 8.383], [4.135, 9.626, 8.589], [4.756, 4.889, 9.017], [3.985, 7.977, 10.956], [9.095, 4.768, 9.885], [6.092, 4.233, 8.261], [1.554, 9.968, 11.763], [2.488, 2.455, 6.781], [8.942, 10.105, 8.141], [6.124, 3.7, 6.718], [1.508, 7.546, 6.003], [8.492, 1.073, 5.231], [7.176, 4.023, 18.282], [8.534, 0.223, 9.571], [9.312, 6.362, 9.941], [3.309, 4.565, 8.247], [6.03, 0.002, 5.13], [0.724, 1.404, 5.153], [1.231, 1.535, 10.12], [3.618, 2.767, 22.18], [5.368, 3.884, 22.461], [0.122, 5.294, 21.979], [5.362, 5.255, 23.93], [9.114, 6.55, 19.873], [7.075, 0.405, 19.883], [7.337, 5.259, 19.885], [7.121, 1.301, 23.57], [7.119, 0.044, 21.988], [6.722, 1.54, 17.931], [1.867, 0.005, 23.942], [5.289, 2.971, 18.511], [7.116, 8.018, 22.171], [5.429, 9.464, 20.266], [1.848, 9.299, 20.265], [10.293, 3.923, 18.197], [1.985, 7.962, 18.708], [3.435, 0.425, 19.813], [0.173, 5.17, 19.804], [3.909, 5.208, 16.332], [3.607, 5.295, 21.979], [8.756, 2.566, 17.728], [8.872, 3.883, 22.464], [8.865, 5.257, 23.931], [7.29, 9.56, 18.262], [3.904, 7.131, 19.182], [8.874, 0.005, 23.94], [5.369, 0.006, 23.944], [5.366, 9.136, 22.471], [3.403, 5.373, 19.995], [3.615, 0.043, 21.987], [3.518, 9.467, 18.281], [0.121, 2.768, 22.181], [3.612, 6.546, 23.564], [1.869, 3.885, 22.467], [0.064, 0.282, 19.721], [0.12, 0.045, 21.983], [0.115, 8.019, 22.174], [5.372, 2.448, 23.99], [1.861, 7.698, 23.994], [0.088, 9.116, 18.275], [8.123, 7.169, 14.196], [10.439, 1.24, 17.779], [3.62, 1.298, 23.57], [5.381, 4.33, 20.276], [8.92, 4.115, 20.412], [6.758, 7.043, 19.149], [1.871, 2.447, 23.998], [5.366, 7.695, 23.992], [7.205, 10.141, 14.575], [5.331, 1.539, 20.059], [7.114, 6.548, 23.56], [1.697, 1.297, 20.019], [7.111, 5.294, 21.975], [5.354, 8.344, 18.598], [8.867, 9.136, 22.467], [0.121, 1.296, 23.571], [3.598, 1.786, 18.234], [4.752, 0.523, 15.812], [8.769, 8.043, 18.651], [7.123, 2.769, 22.177], [8.862, 7.698, 23.991], [3.998, 4.676, 18.211], [1.719, 6.603, 20.161], [1.864, 9.136, 22.468], [3.614, 8.018, 22.18], [5.767, 5.715, 15.725], [2.134, 4.158, 16.068], [1.865, 5.256, 23.941], [8.87, 2.448, 23.997], [8.824, 9.412, 20.31], [0.114, 6.55, 23.564], [3.292, 1.872, 16.185], [8.594, 1.068, 13.959], [1.886, 4.091, 20.322], [8.065, 2.894, 13.34], [2.156, 7.612, 12.739], [1.094, 2.926, 12.368], [5.632, 8.68, 16.603], [4.77, 3.214, 16.373], [8.932, 4.063, 16.093], [8.777, 1.469, 19.618], [10.424, 0.751, 14.369], [9.884, 8.734, 15.532], [8.421, 6.809, 17.062], [0.683, 6.361, 17.959], [6.595, 0.032, 16.43], [0.134, 10.476, 16.206], [2.556, 1.877, 14.351], [8.457, 1.205, 16.099], [2.089, 10.44, 16.171], [6.818, 8.577, 13.048], [3.685, 8.989, 15.67], [0.36, 5.011, 16.516], [7.721, 5.68, 15.696]]}, "structure_after_r2SCAN": {"cell_angstrom": [10.5, 10.5, 29.0], "elements": "O Si O O O Si Si Si Si O O Si O O O O Si O O O O O O Si O Si O O O O O Si O O O O Si O O Si O O Si O Si Si O O O Si Si Si Si O Si Si O Si O O O Si Si O O O O O O O O O O Hf O O O Hf Hf Hf O O O Hf O O O O Hf Hf Hf Hf O Hf Hf O O O O O Hf Hf O O O Hf Hf Hf O O O O O O O Hf O O O O O O O Hf O O Hf Hf Hf O O Hf O O O O Hf O O O O O O Hf Zr Zr O O O O O O O O O O O O Zr Zr O O O Y Y Zr Zr", "tags": "10011101111111000001100011010111011110101011100001010001110100000111000122221112212121111111212211222121222122221112111221121212211122112211221211111111111111111111111", "positions_angstrom": [[5.175, 6.442, 9.144], [4.524, 10.298, 5.666], [1.972, 4.996, 6.212], [3.298, 10.478, 9.647], [10.479, 3.895, 10.19], [2.635, 2.483, 12.922], [3.104, 3.962, 6.782], [9.893, 7.543, 14.403], [5.45, 7.718, 10.109], [0.698, 8.039, 10.429], [10.572, 6.162, 14.893], [1.079, 8.458, 11.944], [3.282, 1.459, 11.823], [6.039, 4.011, 12.573], [4.598, 0.019, 7.304], [3.506, 0.895, 5.002], [0.924, 6.164, 6.677], [7.426, 4.479, 6.059], [9.435, 8.549, 8.376], [3.486, 3.848, 12.957], [6.652, 7.646, 11.14], [1.912, 10.171, 6.607], [0.801, 6.593, 8.246], [9.848, 1.529, 6.01], [4.7, 8.49, 13.547], [3.872, 7.579, 12.484], [3.828, 8.836, 5.442], [8.103, 10.331, 12.187], [4.62, 3.964, 6.115], [9.607, 1.704, 11.474], [4.492, 4.36, 10.526], [10.308, 7.43, 9.225], [3.237, 8.404, 7.96], [7.091, 1.989, 11.05], [3.308, 6.99, 16.566], [4.488, 6.097, 12.657], [2.386, 0.567, 10.813], [7.57, 10.186, 7.259], [8.086, 4.396, 11.049], [2.565, 8.672, 6.486], [10.32, 8.19, 12.942], [9.697, 3.078, 6.417], [7.362, 3.309, 12.005], [5.515, 9.047, 9.184], [4.621, 4.586, 12.117], [2.15, 1.126, 5.886], [9.974, 0.565, 7.323], [9.91, 5.659, 6.293], [6.497, 2.114, 6.646], [0.398, 2.572, 11.008], [7.138, 0.727, 6.076], [8.285, 0.88, 10.98], [8.919, 4.444, 6.765], [8.658, 4.427, 8.383], [4.135, 9.626, 8.589], [4.761, 4.888, 9.02], [4.054, 7.988, 10.942], [9.132, 4.766, 9.883], [6.092, 4.233, 8.261], [1.6, 9.982, 11.744], [2.488, 2.455, 6.781], [8.942, 10.105, 8.141], [6.124, 3.7, 6.718], [1.508, 7.546, 6.003], [8.492, 1.073, 5.231], [7.394, 3.966, 18.265], [8.585, 0.233, 9.57], [9.335, 6.363, 9.944], [3.309, 4.565, 8.247], [6.03, 0.002, 5.13], [0.724, 1.404, 5.153], [1.31, 1.574, 10.114], [3.838, 2.713, 22.16], [5.588, 3.829, 22.441], [0.341, 5.24, 21.959], [5.581, 5.2, 23.91], [9.323, 6.487, 19.823], [7.295, 0.341, 19.87], [7.553, 5.206, 19.866], [7.341, 1.246, 23.551], [7.338, -0.01, 21.969], [6.941, 1.483, 17.914], [2.087, -0.05, 23.923], [5.508, 2.913, 18.496], [7.335, 7.964, 22.152], [5.645, 9.4, 20.236], [2.07, 9.24, 20.241], [10.51, 3.863, 18.17], [2.203, 7.887, 18.694], [3.653, 0.354, 19.787], [0.39, 5.113, 19.779], [4.132, 5.134, 16.297], [3.826, 5.24, 21.959], [8.973, 2.504, 17.73], [9.092, 3.828, 22.444], [9.085, 5.203, 23.911], [7.501, 9.502, 18.235], [4.118, 7.088, 19.215], [9.093, -0.049, 23.921], [5.588, -0.049, 23.924], [5.586, 9.081, 22.451], [3.626, 5.308, 19.973], [3.835, -0.011, 21.967], [3.733, 9.401, 18.233], [0.34, 2.713, 22.162], [3.832, 6.491, 23.545], [2.088, 3.831, 22.448], [0.282, 0.211, 19.71], [0.34, -0.009, 21.963], [0.334, 7.965, 22.155], [5.592, 2.393, 23.97], [2.08, 7.644, 23.974], [0.297, 9.046, 18.252], [8.295, 7.102, 14.187], [10.638, 1.178, 17.776], [3.839, 1.244, 23.551], [5.599, 4.266, 20.262], [9.138, 4.065, 20.386], [6.972, 6.982, 19.116], [2.091, 2.393, 23.978], [5.586, 7.641, 23.973], [7.372, 10.113, 14.549], [5.555, 1.48, 20.042], [7.333, 6.494, 23.54], [1.916, 1.224, 20.003], [7.331, 5.239, 21.955], [5.56, 8.274, 18.572], [9.086, 9.081, 22.447], [0.34, 1.242, 23.551], [3.806, 1.732, 18.23], [4.932, 0.475, 15.811], [8.972, 7.981, 18.613], [7.342, 2.714, 22.157], [9.082, 7.643, 23.972], [4.269, 4.657, 18.184], [1.932, 6.539, 20.144], [2.084, 9.081, 22.448], [3.834, 7.964, 22.16], [5.982, 5.625, 15.671], [2.354, 4.079, 16.078], [2.085, 5.201, 23.921], [9.089, 2.394, 23.978], [9.038, 9.342, 20.287], [0.334, 6.495, 23.544], [3.468, 1.826, 16.188], [8.756, 1.052, 13.958], [2.104, 4.039, 20.293], [8.131, 2.873, 13.359], [2.267, 7.64, 12.721], [1.162, 2.928, 12.38], [5.838, 8.632, 16.576], [4.974, 3.141, 16.362], [9.161, 3.984, 16.061], [8.988, 1.41, 19.626], [10.588, 0.696, 14.336], [10.035, 8.687, 15.523], [8.626, 6.727, 17.032], [0.914, 6.292, 17.926], [6.782, -0.016, 16.42], [0.305, 10.43, 16.183], [2.673, 1.852, 14.361], [8.666, 1.143, 16.089], [2.257, 10.394, 16.151], [6.989, 8.53, 13.047], [3.877, 8.951, 15.677], [0.576, 4.946, 16.489], [7.93, 5.588, 15.669]]}, "run_times": ["melt and quench of 2 cells with the learned potential PET-MAD, 64 runs (167 atoms): 2,131 to 6,857 s each on 4 vCPUs (AMD EPYC, Intel Xeon).", "r²SCAN relaxation, 127 runs (167 atoms): 118 to 1,053 s each on 16 vCPUs (AMD EPYC, Intel Xeon).", "HSE06 single point, 4 runs (167 atoms): 379 to 1,100 s each on 16 vCPUs (AMD EPYC)."]}